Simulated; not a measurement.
{"step": "Si2* → 2 Si*", "face": "tetragonal WSi₂(112)", "about": "Part of a survey of atoms and small clusters of C, B, Si and P, some with N or O, which a precursor or co-reactant might leave in the thermal atomic layer deposition of WSi2 on itself. The slab was cut from the crystal at rev-vdW-DF2's lattice (a = 3.226, c = 7.858 Å), and is 8.4 Å thick, with its lowest 57% of atoms held and Si outermost. In rev-vdW-DF2 it had the lowest surface energy of 19 endings of 9 low-index faces that aren't polar, each in its smallest cell, at chemical potentials midway between those of the film's equilibria with its two neighbouring solids. In rev-vdW-DF2's tests of this slab with Cl, CO and an adatom, a finer k-mesh than the energies' moved an energy of adsorption by up to 0.005 eV (0.3%), a wider cell (where the site was the same) by 0.04 eV (2.4%), and more held layers by 0.09 eV (5.5%), where the percentages are of those energies' mean size. Its outer atoms shift off their symmetric places, in patterns that lie within 0.02 eV a cell of one another. The film is taken to be this form of the crystal, though it may grow in another, or be amorphous.", "method": "Plane-wave PAW DFT in our DFT code. rev-vdW-DF2 made the structures and vibrations, from starts that learned potentials proposed, and r²SCAN+rVV10, optB88-vdW and RPBE are single points on those structures. optB88-vdW is close kin to rev-vdW-DF2, so their agreement shows little, and RPBE has no dispersion, so it binds large fragments too weakly. A star marks what is adsorbed. Each fragment is alone in its cell on a clean face, where a film that grows is crowded and rough. Energies are electronic, with no zero-point energy unless they say so. The slab is W24Si60, with its lowest 48 atoms held, in a cell of 1.24 nm² by 22.5 Å, with a dipole correction. Its k-mesh is 2×2 shifted for structures and 3×3 for energies, which are extrapolated from a Gaussian smearing of 0.2 eV. Each energy had a search for lower electronic states. rev-vdW-DF2's also tested for a magnet, and the other methods have spin only where it found one. Wavenumbers are with the slab held still, so by the reduced mass the stretch of a bond to one of its atoms is too low, by up to about half where that atom is much the lighter. Reactants and products are each at their lowest found, and apart, from runs that aren't among those timed here. Atoms count as bonded within 1.22 times the sum of their covalent radii plus 0.1 Å, and hollows of different stacking aren't told apart.", "search": "The learned potential PET-MAD began 18 scans and 40 guesses with the bonds half made, and refined the lowest, which it also tried at 24 other places. Another learned potential climbed from 32 copies of the lowest tops. DFT tried 2 of the lowest paths, and a lower one may exist. Moves between sites and conformers are taken to be faster than the step. One calculator jumped between all these structures, which is the likely cause of any warning on its trajectory's energy.", "known_errors": ["Against 15 barriers of small molecules on Ru, Rh, Ir and NiAl, derived from measurements (three are those of functionals that match molecular beams, one of them RPBE), the mean absolute error was 0.41 eV (46% of the mean size) in rev-vdW-DF2, 0.50 (55%) in r²SCAN+rVV10, 0.35 (39%) in optB88-vdW and 0.16 (18%) in RPBE. On average rev-vdW-DF2 put the 7 from the gas 0.56 eV (77%) too low, the 5 splittings on the surface 0.29 eV (31%) too low and the 3 recombinations 0.28 eV (22%) too high. In rev-vdW-DF2, 29 differences between them of over 0.2 eV (0.87 on average) were 58% off, and 86% had the right sign. So rev-vdW-DF2 missed our pass mark (0.2 eV and 25%, with differences under 50% off and 85% right in sign). RPBE met it. Trends between faces are barely tested. No measured case had a halogen, a precursor or a large ligand, or was on Mo or a silicide.", "No measured case had B, Si, P, a bare cluster or a C–C scission, and the error in an energy of formation grows with each atom.", "A random 162 steps were searched again on PET-MAD alone, about three times as hard and from another seed. In rev-vdW-DF2 its top was over 0.1 eV lower (about 14% of a typical barrier) in 24, and that much higher in 11. Only 10 of the lower ones were converged saddles that lead to the products, and those were at most 0.5 eV lower.", "As a test of the program alone, VASP made r²SCAN+rVV10 single points on the same structures for 1099 steps of smaller fragments without spin. Its barriers differed from our DFT code's by a mean 0.004 eV (0.6% of their mean size), and by at most 0.03."], "outcome": "The top is a saddle that was converged on DFT's forces, with a negative curvature along its mode. DFT relaxations from its two sides gave the structures before and after it. Those could stop at 0.05 eV/Å, so either may be a shelf and no true minimum.", "top_above_the_reactants_eV": {"rev-vdW-DF2": 0.25, "r²SCAN+rVV10": 0.36, "optB88-vdW": 0.31, "RPBE": 0.25, "range": "0.11 eV, 38% of their mean size (0.11 eV without RPBE)"}, "reaction_energy_eV": {"rev-vdW-DF2": 0.19, "r²SCAN+rVV10": 0.25, "optB88-vdW": 0.31, "RPBE": 0.16, "range": "0.15 eV, 66% of their mean size (0.12 eV without RPBE)", "signs": "agree"}, "rates": {"about": "By transition-state theory, at kT/h over the highest in free energy of the top and the two sides, with no tunnelling, diffusion or count of equivalent paths. Where two fragments meet, a constant is per site, and is to be multiplied by both coverages. The adsorbate's atoms vibrate harmonically on a rigid slab, with imaginary modes and those under 50 cm⁻¹ raised to that, which understates the entropy of what is loosely bound.", "°C": [200, 300, 400], "forward": {"rev-vdW-DF2_zero_point_change_to_the_top_eV": -0.02, "rev-vdW-DF2_prefactor_over_the_top_at_300_°C_per_s": "6.3e+12", "log10_rate_constant_per_s": {"rev-vdW-DF2": [10.4, 10.8, 11.1], "r²SCAN+rVV10": [9.2, 9.8, 10.3], "optB88-vdW": [9.7, 10.3, 10.7], "RPBE": [10.3, 10.8, 11.1], "range": [1.2, 1.0, 0.8], "range_without_RPBE": [1.2, 1.0, 0.8]}}, "backward": {"rev-vdW-DF2_zero_point_change_to_the_top_eV": 0.0, "rev-vdW-DF2_prefactor_over_the_top_at_300_°C_per_s": "2.6e+12", "log10_rate_constant_per_s": {"rev-vdW-DF2": [11.9, 12.0, 12.0], "r²SCAN+rVV10": [11.2, 11.4, 11.6], "optB88-vdW": [12.5, 12.5, 12.5], "RPBE": [11.4, 11.6, 11.7], "range": [1.3, 1.1, 0.9], "range_without_RPBE": [1.3, 1.1, 0.9]}}}, "in_rev-vdW-DF2": {"apart": {"Si2*": "Si to 2 Si and 1 W (×2)", "Si*": "Si to 4 Si and 1 W"}, "along_the_path": {"before": {"eV_against_the_top_on_the_structures_mesh": -0.25, "parting_Si1–Si2_Å": 2.4, "bonded": "Si to 2 Si and 1 W (×2)"}, "top": {"eV_against_the_top_on_the_structures_mesh": 0.0, "parting_Si1–Si2_Å": 3.15, "bonded": "Si to 4 Si and 1 W; Si to 2 Si and 1 W"}, "after": {"eV_against_the_top_on_the_structures_mesh": -0.08, "parting_Si1–Si2_Å": 3.32, "bonded": "Si to 4 Si and 1 W; Si to 3 Si and 1 W"}}, "at_the_top": {"bonds_to_the_slab_Å": {"Si1–Si(s)": [2.46, 2.58, 2.6, 2.67], "Si1–W(s)": [2.85], "Si2–Si(s)": [2.33, 2.39], "Si2–W(s)": [2.77]}, "bader_charge_e": 0.18, "bader_charges_e": {"Si1": 0.05, "Si2": 0.14}, "work_function_eV": {"clean": 4.63, "with_it": 4.83}, "d_band_centre_of_the_bonded_atoms_when_clean_eV": -0.31, "largest_move_of_a_slab_atom_Å": 0.74, "wavenumbers_cm-1": "128 146 200 237 240 299", "structure_Å": "Si1 0.00 0.00 0.74; Si2 -0.58 3.05 1.29; Si(s) 0.37 -0.43 -1.79; W(s) -0.39 1.99 -1.25; Si(s) 1.98 1.16 -0.43; Si(s) -1.28 -1.98 -0.50; Si(s) -2.24 0.88 0.23; Si(s) -1.33 4.43 -0.43; Si(s) 1.45 3.48 0.13"}}, "doubts": ["Some of these results are doubtful; see the notes after them."], "notes_on_the_results": {"doubts": ["Si2* moves distant atoms of the slab by up to 0.43 Å, so its energy may include a change of the face itself.", "On a rigid slab the saddle has no imaginary mode, so its lowest one is left out of the rates.", "The top moves distant atoms of the slab by up to 0.43 Å, so its energy may include a change of the face itself."]}, "run_times": ["a search for a fragment's poses with the learned potential PET-MAD (86 atoms): 168 s on 16 vCPUs (Intel Xeon).", "a search for a step's saddles with the learned potential PET-MAD (86 atoms): 376 s on 16 vCPUs (Intel Xeon).", "rev-vdW-DF2 search for a saddle and its ends in our DFT code, with the learned potential PET-MAD choosing the steps, 2 runs (86 atoms): 200 to 244 s each on 16 vCPUs (AMD EPYC).", "rev-vdW-DF2 relaxation of a slab in our DFT code (84 atoms): 26 s on 16 vCPUs (AMD EPYC).", "rev-vdW-DF2 single point on a slab in our DFT code, with a search for lower electronic states, 3 runs (84 to 86 atoms): 18 to 300 s each on 16 vCPUs (AMD EPYC).", "r²SCAN+rVV10 single point on a slab in our DFT code, with a search for lower electronic states, 2 runs (84 to 86 atoms): 68 to 97 s each on 16 vCPUs (AMD EPYC).", "optB88-vdW single point on a slab in our DFT code, with a search for lower electronic states, 2 runs (84 to 86 atoms): 23 to 52 s each on 16 vCPUs (AMD EPYC, Intel Xeon).", "RPBE single point on a slab in our DFT code, with a search for lower electronic states, 2 runs (84 to 86 atoms): 18 to 65 s each on 16 vCPUs (AMD EPYC, Intel Xeon).", "searches for saddles and their ends with a learned potential, and not DFT (86 atoms): 8 s on one shared H100.", "rev-vdW-DF2 force constants of an adsorbate by finite differences in our DFT code (86 atoms): 98 s on 16 vCPUs (AMD EPYC)."]}